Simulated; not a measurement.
{"formula": "PuCI", "space_group": "C2/m", "property": "band gap", "method": {"name": "HSE06, without phonons or spin–orbit coupling", "program": "dft", "known_error": "In our tests HSE06 left no gap in two magnets that are measured to have one of about 1 eV or more."}, "notes": ["The calculation keeps the crystal's symmetry, so it could miss a gap that needs orbitals or charges to order, or atoms to pair.", "The remaining notes are on the crystal's structure and ground state.", "A partly filled 5f shell has several states in r²SCAN, and a calculation can end in one that is up to 0.1 eV per atom above the lowest, with another gap and another ranking of the magnetic orders. In our tests, r²SCAN's volumes for metals with moments on plutonium ran from 6% too small to 10% too large.", "The ground state's moments on plutonium are the spins alone, without the orbital moments that spin–orbit coupling brings. The real moments on plutonium, and their order, may be quite different, and in many such metals they vanish.", "DFT can miss strong correlation in the 5f bands of plutonium, so the real states at the Fermi level may be quite different.", "The ground state's two gaps alone don't show whether spin–orbit coupling has inverted the bands.", "Without a U, r²SCAN+rVV10 can turn an insulating oxide or halide with moments into a metal.", "r²SCAN+rVV10 can give a metal moments that are too large, or that the real one lacks, and can choose the wrong order."], "caution": "The crystal's structure or ground state is in some doubt; see the notes after the results.", "structure": {"cell": {"a": 7.121, "b": 3.84, "c": 10.757, "beta": 93.42}, "sites": [["Pu", "4i", 0.1424, 0, 0.1361], ["C", "4i", 0.4257, 0, 0.0355], ["I", "4i", 0.1735, 0, 0.6625]], "relaxed_in": "r²SCAN+rVV10", "starting_structure": "a calculated one from the Open Quantum Materials Database"}, "values": {"band_gap_eV": 0.0}, "ground_state": {"method": "r²SCAN+rVV10", "program": "dft", "energy_above_hull_meV_per_atom": 0, "band_gap_eV": 0.0, "band_gap_with_spin_orbit_eV": 0.11, "magnetic_order": "antiferromagnetic"}, "notes_on_the_results": {"notes": ["The valence and conduction bands overlap, by at least 0.36 eV.", "The remaining notes are on the crystal's structure and ground state.", "One compound that might be among its lowest competing phases, Pu₇C₃I₁₀ (structure by analogy, space group P-1, with 40 atoms in its primitive cell), went uncalculated, so the energy above the hull may be too low."]}, "run_times": {"this_property": ["HSE06 single point with band energies (12 atoms, 60 k-points, bands at 6 k-points, spin-polarised): 29 min on 16 vCPUs (Intel Xeon).", "HSE06 single point with band energies, 3 runs (12 atoms, 60 k-points, bands at 6 k-points, spin-polarised): 10 to 28 min each on 32 vCPUs (Intel Xeon), summing to 59 min.", "PBEsol+U single point, 3 runs (12 atoms, 15 k-points, spin-polarised): 17 to 44 s each on 4 vCPUs (Intel Xeon), summing to 97 s.", "PBEsol+U search for the lowest filling of the orbitals (12 atoms, 15 k-points, spin-polarised, light settings): 6.2 min on 4 vCPUs (Intel Xeon).", "Together these used 40 vCPU-hours."]}}